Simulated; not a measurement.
{"formula": "Rb2Pt(CN)4", "space_group": "Imma", "property": "Seebeck coefficient against doping and temperature", "of": {"carriers": "holes"}, "method": {"name": "Boltzmann equation at a constant relaxation time, on r²SCAN's bands with spin–orbit coupling", "program": "The DFT code and BoltzTraP2 26.3.1", "known_error": "In our only tests with gaps over 1 eV in r²SCAN, on three oxides and TiCoSb, whose gaps reach 2.2 eV, it fell short of all 14 measured coefficients, typically by a third."}, "notes": ["BoltzTraP2 interpolated the bands from 116 k-points that symmetry leaves distinct, and misses further points near the edges by about 1 meV.", "Each mass is that of one parabolic band with as many holes and the same conductivity or Seebeck coefficient.", "While one sign of carrier conducts, the coefficient depends on how the relaxation time changes with energy, and not on its length. The second set of values has scattering in proportion to the density of states, which in doped crystals missed measurements by more, nearly always falling short, and sometimes had the wrong sign.", "The highest power factor is sought among the dopings of 10¹⁷ to 10²¹ per cm³ that give the coefficient the carriers' own sign, and leave the Fermi level within 0.5 eV of the gap.", "Doping only moves the Fermi level in the static crystal's bands, which is crude at 10²¹ per cm³. Phonon drag and polarons are left out, and whether the crystal can be so doped or so heated isn't calculated.", "The remaining notes are on the crystal's structure and ground state.", "The gap in r²SCAN is typically 20 to 30% too narrow, by our tests.", "With spin–orbit coupling a gap in r²SCAN is usually too narrow, so it needn't be nearer the real one than the gap without."], "caution": "Some of these results are doubtful; see the notes after them.", "values": {"net_doping_per_cm3": [1e+18, 1e+19, 1e+20, 1e+21], "seebeck_coefficient_microvolt_per_K": {"300 K": [657, 458, 257, 39], "600 K": [685, 486, 286, 69], "900 K": [701, 502, 302, 88]}, "seebeck_coefficient_with_scattering_by_density_of_states_microvolt_per_K": {"300 K": [694, 495, 294, 63], "600 K": [718, 520, 319, 94], "900 K": [731, 532, 332, 113]}, "seebeck_coefficient_by_axis_microvolt_per_K": {"a": {"300 K": [657, 458, 257, 39], "600 K": [685, 487, 286, 69], "900 K": [701, 503, 302, 88]}, "b": {"300 K": [576, 377, 173, -33], "600 K": [610, 411, 209, 2], "900 K": [637, 438, 238, 58]}, "c": {"300 K": [577, 378, 176, -20], "600 K": [615, 416, 215, 21], "900 K": [647, 448, 250, 81]}}, "conductivity_over_relaxation_time_1e18_per_ohm_m_s": {"300 K": [0.022, 0.22, 2.2, 20], "600 K": [0.021, 0.21, 2.1, 19], "900 K": [0.02, 0.2, 2.0, 18]}, "conductivity_over_relaxation_time_by_axis_1e18_per_ohm_m_s": {"a": {"300 K": [0.067, 0.67, 6.7, 61], "600 K": [0.064, 0.64, 6.3, 58], "900 K": [0.061, 0.61, 6.0, 55]}, "b": {"300 K": [5e-05, 0.00049, 0.0043, 0.0088], "600 K": [2.5e-05, 0.00025, 0.0023, 0.0081], "900 K": [1.7e-05, 0.00017, 0.0016, 0.0078]}, "c": {"300 K": [3.4e-05, 0.00033, 0.0029, 0.0067], "600 K": [1.7e-05, 0.00017, 0.0016, 0.0063], "900 K": [1.2e-05, 0.00012, 0.0011, 0.0064]}}, "fermi_level_below_the_valence_band_top_eV": {"300 K": [-0.15, -0.09, -0.03, 0.1], "600 K": [-0.33, -0.21, -0.09, 0.11], "900 K": [-0.52, -0.34, -0.15, 0.11]}, "conductivity_mass_in_electron_masses": {"300 K": [1.3, 1.3, 1.3, 1.4], "600 K": [1.3, 1.3, 1.3, 1.5], "900 K": [1.4, 1.4, 1.4, 1.5]}, "seebeck_mass_in_electron_masses": {"300 K": [3.6, 3.5, 3.3, 1.3], "600 K": [2.2, 2.2, 2.1, 1.2], "900 K": [1.7, 1.7, 1.6, 1.0]}, "highest_power_factor_over_relaxation_time_1e10_W_per_m_K2_s": {"300 K": 17, "600 K": 22, "900 K": 25}, "doping_at_that_power_factor_per_cm3": {"300 K": 2e+20, "600 K": 3e+20, "900 K": 3e+20}, "seebeck_coefficient_at_that_power_factor_microvolt_per_K": {"300 K": 187, "600 K": 189, "900 K": 192}, "gap_of_these_bands_eV": 2.44}, "structure": {"cell": {"a": 7.435, "b": 11.167, "c": 11.184}, "sites": [["Rb", "4a", 0, 0, 0], ["Rb", "4e", 0, 0.25, 0.7221], ["Pt", "4c", 0.25, 0.25, 0.25], ["C", "8g", 0.25, 0.0727, 0.25], ["C", "8i", 0.2373, 0.25, 0.0733], ["N", "8g", 0.25, 0.5315, 0.25], ["N", "8i", 0.2206, 0.25, 0.9699]], "relaxed_in": "r²SCAN", "starting_structure": "a measured one from the Crystallography Open Database"}, "ground_state": {"method": "r²SCAN", "program": "dft", "energy_above_hull_meV_per_atom": 0, "magnetic_order": "none"}, "notes_on_the_results": {"notes": ["The bands have a gap of 2.44 eV, against a gap of 2.63 eV without spin–orbit coupling.", "Within 0.3 eV of their top, the valence bands have maxima at Γ (one valley).", "The values without an axis are for grains of all orientations side by side. It can conduct under 5% as well along b and along c as it does at best, so the coefficient there is of little use."]}, "run_times": {"this_property": ["r²SCAN+SOC single point with band energies, 3 runs (22 atoms, 3×3×3 k-mesh): from 30 s (bands at 24 k-points) to 62 s (bands at 81 k-points) on 16 vCPUs (AMD EPYC), summing to 2.1 min.", "BoltzTraP2, band interpolation and Boltzmann transport (22 atoms, 5 bands, 116 irreducible k-points): 4 s on 4 vCPUs (AMD EPYC).", "BoltzTraP2, band interpolation and search for valleys (22 atoms, 5 bands, 116 irreducible k-points): 3 s on 4 vCPUs (AMD EPYC).", "Together these used 34 vCPU-minutes."]}}